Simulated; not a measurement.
{"formula": "Ni2ZnSi2", "space_group": "P-3m1", "property": "relaxed structure and formation energy", "method": {"name": "r²SCAN", "program": "dft", "known_error": "On alloys and other crystals with few anions or none in our tests, it missed measured formation enthalpies by 0.05 eV per atom and volumes by 1.5% on average. Its competing phases and elements may have used one too. Put on one zero, their energies agreed within 0.13 meV per atom in nine of ten, but about one magnetic run in fifty ended in another state."}, "notes": ["A learned potential took the relaxation's first steps, and DFT finished it. No distortion of lower symmetry was looked for, except any that an order of spins or orbitals brings, so the crystal may be unstable against one.", "The hull is built from a list of measured and predicted phases of these elements, in the same method. Most of those were relaxed by a learned potential and then loosely by DFT, which in a few left the potential's cell as it was.", "In our tests the cohesive energies of 22 transition metals missed by 0.4 eV per atom on average, and a compound carries its elements' errors in proportion.", "The states at the Fermi level are averaged over about 0.1 eV.", "The formation energy is relative to ferromagnetic fcc Ni, hcp Zn and diamond Si.", "Our list of phases has no other structure of this formula, so none was compared."], "structure": {"cell": {"a": 3.966, "c": 4.574}, "sites": [["Ni", "2d", "1/3", "2/3", 0.1652], ["Zn", "1a", 0, 0, 0], ["Si", "2d", "1/3", "2/3", 0.6542]], "relaxed_in": "r²SCAN", "before_relaxation": {"source": "a calculated one from the Alexandria database", "space_group": "P-3m1", "cell": {"a": 3.997, "c": 4.647}, "sites": [["Ni", "2d", "1/3", "2/3", 0.1684], ["Zn", "1a", 0, 0, 0], ["Si", "2d", "1/3", "2/3", 0.6549]]}}, "values": {"formation_energy_eV_per_atom": -0.38, "energy_above_hull_meV_per_atom": 17, "cohesive_energy_eV_per_atom": 4.4, "band_gap_eV": 0.0, "states_at_fermi_level_per_eV_per_atom": 0.22, "unenhanced_sommerfeld_coefficient_mJ_per_K2_per_mol_of_atoms": 0.53, "density_g_per_cm3": 6.37, "volume_Å3_per_atom": 12.46, "magnetic_order": "none", "dimensions_of_bonding": 3, "is_polar": false, "nearest_neighbours_Å": {"Ni–Si": 2.24, "Ni–Zn": 2.41}, "neighbours": {"Ni": "5 Si (1 at 2.24, 1 at 2.34 and 3 at 2.43 Å), 3 Zn at 2.41 Å and 3 Ni at 2.74 Å", "Zn": "6 Ni at 2.41 Å and 6 Si at 2.78 Å", "Si": "5 Ni (1 at 2.24, 1 at 2.34 and 3 at 2.43 Å), 3 Si at 2.69 Å and 3 Zn at 2.78 Å"}, "shortest_distances_of_other_pairs_Å": {"Zn–Zn": 3.97}, "lowest_mixture_of_other_formulas": [{"formula": "NiSi", "space_group": "Pnma", "share_of_atoms": 0.4, "formation_energy_eV_per_atom": -0.475, "structure_is_from": "the Materials Project"}, {"formula": "Ni2Zn3Si", "space_group": "Fd-3m", "share_of_atoms": 0.343, "formation_energy_eV_per_atom": -0.328, "structure_is_from": "the Materials Project"}, {"formula": "Ni3ZnSi5", "space_group": "C2/c", "share_of_atoms": 0.257, "formation_energy_eV_per_atom": -0.366, "structure_is_by_analogy": true}], "energy_above_that_mixture_meV_per_atom": 17}, "notes_on_the_results": {"notes": ["The relaxed crystal is itself among the listed phases, one from Alexandria.", "No lower state came from starting with parallel spins."]}, "run_times": {"relaxation_and_ground_state": ["The learned potential PET-OMat, first guess at the structure, which DFT may not use (5 atoms): 7 s on 4 vCPUs (AMD EPYC).", "r²SCAN single point, 5 runs (5 atoms): from 5 s (486 k-points, spin-polarised, light settings) to 11 s (1,617 k-points) on 4 vCPUs (Intel Xeon), summing to 36 s.", "r²SCAN relaxation, 2 runs (5 atoms): 5 s (800 k-points, 6 steps) and 16 s (1,617 k-points, 4 steps) on 4 vCPUs.", "r²SCAN single point with band energies (5 atoms, 900 k-points, bands at 394 k-points): 14 s on 4 vCPUs (Intel Xeon Platinum 8259CL).", "Together these used 5.2 vCPU-minutes."]}}